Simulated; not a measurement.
{"formula": "KLuCu2Sb2", "space_group": "P-3m1", "property": "band gap", "method": {"name": "HSE06, without phonons or spin–orbit coupling, but for the values that name the coupling", "program": "dft", "known_error": "In our tests HSE06 closed several narrow gaps, of up to 0.3 eV, and an optical one of 0.75 eV. A zero can also be false where the real crystal has a lower symmetry."}, "values": {"band_gap_eV": 0.0, "band_gap_with_spin_orbit_eV": 0.0}, "structure": {"cell": {"a": 4.378, "c": 8.861}, "sites": [["K", "1a", 0, 0, 0], ["Lu", "1b", 0, 0, 0.5], ["Cu", "2d", "1/3", "2/3", 0.3269], ["Sb", "2d", "1/3", "2/3", 0.7158]], "relaxed_in": "r²SCAN+rVV10", "starting_structure": "a calculated one from the Alexandria database"}, "ground_state": {"method": "r²SCAN+rVV10", "program": "dft", "energy_above_hull_meV_per_atom": 0, "band_gap_eV": 0.0, "band_gap_with_spin_orbit_eV": 0.0, "magnetic_order": "none"}, "notes_on_the_results": {"notes": ["When HSE06 is made self-consistent with spin–orbit coupling, there is still no gap."]}, "run_times": {"this_property": ["HSE06 single point with band energies (6 atoms, 108 k-points, bands at 2 k-points): 37 s on 16 vCPUs (Intel Xeon).", "r²SCAN+SOC single point with band energies (6 atoms, 243 k-points, with a search for the band edges over many further k-points): 14 s on 16 vCPUs (Intel Xeon).", "HSE06+SOC single point with band energies (6 atoms, 108 k-points, bands at 1 k-point): 2.8 min on 16 vCPUs (Intel Xeon).", "r²SCAN single point, 2 runs (6 atoms): 6 s (81 k-points) and 22 s (726 k-points) on 4 vCPUs (Intel Xeon).", "r²SCAN single point with band energies (6 atoms, 405 k-points, bands at 208 k-points): 15 s on 4 vCPUs (Intel Xeon).", "Together these used 61 vCPU-minutes."]}}